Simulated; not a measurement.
{"formula": "BaHfS3", "space_group": "Pnma", "property": "band gap", "method": {"name": "HSE06, without phonons or spin–orbit coupling, but for the values that name the coupling", "program": "dft", "known_error": "In our tests on 150 semiconductors to which it gave 1 to 4 eV, HSE06 missed the measured gap by 0.3 eV on average, and was up to about 1 eV too narrow in ionic ones."}, "notes": ["The change that spin–orbit coupling makes to the gap is from HSE06 made self-consistent with it.", "In our tests on 16 gaps under 4 eV, HSE06 with the coupling was 0.2 eV narrower than measured on average, and it can be 1 eV narrower in an ionic crystal."], "caution": "The crystal's structure or ground state is in some doubt; see the notes after the results.", "values": {"band_gap_eV": 2.06, "gap_type": "direct", "valence_top_at": "Γ", "conduction_bottom_at": "Γ", "least_direct_gap_eV": 2.06, "band_gap_with_spin_orbit_eV": 1.96, "least_direct_gap_with_spin_orbit_eV": 1.96}, "structure": {"cell": {"a": 7.059, "b": 9.958, "c": 7.014}, "sites": [["Ba", "4c", 0.041, 0.25, 0.4917], ["Hf", "4a", 0, 0, 0], ["S", "4c", 0.4961, 0.25, 0.5595], ["S", "8d", 0.2149, 0.5311, 0.7152]], "relaxed_in": "r²SCAN", "starting_structure": "a calculated one from the Materials Project"}, "ground_state": {"method": "r²SCAN", "program": "dft", "energy_above_hull_meV_per_atom": 0, "band_gap_eV": 1.57, "band_gap_with_spin_orbit_eV": 1.47, "magnetic_order": "none"}, "notes_on_the_results": {"notes": ["The remaining notes are on the crystal's structure and ground state.", "Learned potentials relaxed some other structures of this formula and put them higher, and DFT didn't calculate them, so one may still be lower."]}, "run_times": {"this_property": ["HSE06 single point with band energies (20 atoms, 24 k-points, bands at 6 k-points): 3.1 min on 16 vCPUs (AMD EPYC).", "HSE06 single point (20 atoms, 8 k-points): 35 s on 16 vCPUs (AMD EPYC).", "HSE06+SOC single point (20 atoms, 8 k-points): 24 min on 16 vCPUs (Intel Xeon).", "Together these used 7.4 vCPU-hours."]}}